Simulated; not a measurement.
{"series": "Ions by the loss of Br from CClBrX, in the gas", "what_changes": "the ligand X", "about": "These values are gathered from the members' own records, and the series may have further members that aren't given here. A pair of members is compared in the methods that have both. The methods disagree on it if two put it in opposite orders, each by more than any stated margin, and it's otherwise too close to tell if one is within that margin. Signs are counted likewise. A percentage is null where the mean size is within the margin. Agreement between methods doesn't show that they're right.", "quantities": [{"quantity": "the threshold at 0 K of dissociative attachment, with the electron on what is lost, in eV", "methods_and_checks": ["A threshold is the least energy that an electron has to bring for the parts at rest, with no barrier or resonance calculated, and a negative one means that the step gives out energy. Single points in PySCF, in a triple-zeta basis with diffuse functions (quadruple zeta for CCSD(T)), on ωB97X-D3(BJ) structures, with a shared spin–orbit shift and, unless the value is vertical, zero-point energy. A member may never have been made. Each ion has the lowest form that any start reached. Other isomers weren't searched for, and may lie lower. Thresholds of attachment aren't checked against measurements."], "members": [{"member": "e⁻ + CHClBr → CHCl + Br⁻ (X = H)", "note": "The methods disagree on the spin of CHCl: the triplet is lower in PBE0-D3(BJ), by up to 0.04 eV. The relaxed CHCl is taken as the singlet in every method. In the reference determinant of CCSD(T), CHCl is a mixture of spins (⟨S²⟩ is 0.42, against 0.00 for a pure singlet), which makes CCSD(T) less sure.", "ωB97M-V": -0.37, "PBE0-D3(BJ)": 0.0, "r²SCAN-D4": -0.18, "B2GP-PLYP-D3(BJ)": -0.23, "CCSD(T)": -0.35}, {"member": "e⁻ + CFClBr → CFCl + Br⁻ (X = F)", "ωB97M-V": -1.5, "PBE0-D3(BJ)": -1.12, "r²SCAN-D4": -1.15, "B2GP-PLYP-D3(BJ)": -1.33, "CCSD(T)": -1.49}, {"member": "e⁻ + CClBrI → CClI + Br⁻ (X = I)", "ωB97M-V": -0.93, "PBE0-D3(BJ)": -0.68, "r²SCAN-D4": -0.81, "B2GP-PLYP-D3(BJ)": -0.82, "CCSD(T)": -1.0}], "agreement": {"margin": 0.05, "all methods": {"on_each_member's_sign": {"agree": 2, "disagree": 0, "too_close_to_tell": 1}, "on_each_pair's_order": {"agree": 3, "disagree": 0}}, "PBE0-D3(BJ) against ωB97M-V": {"on_each_member's_sign": {"agree": 2, "disagree": 0, "too_close_to_tell": 1}, "on_each_pair's_order": {"agree": 3, "disagree": 0}, "mean_difference": 0.333, "mean_absolute_difference_as_percent_of_the_mean_size": 35.7, "mean_absolute_difference_in_changes_between_members_as_percent_of_their_mean_size": 11.5}, "r²SCAN-D4 against ωB97M-V": {"on_each_member's_sign": {"agree": 3, "disagree": 0}, "on_each_pair's_order": {"agree": 3, "disagree": 0}, "mean_difference": 0.22, "mean_absolute_difference_as_percent_of_the_mean_size": 23.6, "mean_absolute_difference_in_changes_between_members_as_percent_of_their_mean_size": 20.4}, "B2GP-PLYP-D3(BJ) against ωB97M-V": {"on_each_member's_sign": {"agree": 3, "disagree": 0}, "on_each_pair's_order": {"agree": 3, "disagree": 0}, "mean_difference": 0.14, "mean_absolute_difference_as_percent_of_the_mean_size": 15.0, "mean_absolute_difference_in_changes_between_members_as_percent_of_their_mean_size": 5.3}, "CCSD(T) against ωB97M-V": {"on_each_member's_sign": {"agree": 3, "disagree": 0}, "on_each_pair's_order": {"agree": 3, "disagree": 0}, "mean_difference": -0.0133, "mean_absolute_difference_as_percent_of_the_mean_size": 3.6, "mean_absolute_difference_in_changes_between_members_as_percent_of_their_mean_size": 8.0}}}, {"quantity": "the threshold at 0 K of dissociative ionisation, in eV", "methods_and_checks": ["A threshold is the least energy that an electron has to bring for the parts at rest, with no barrier or resonance calculated, and a negative one means that the step gives out energy. Single points in PySCF, in a triple-zeta basis with diffuse functions (quadruple zeta for CCSD(T)), on ωB97X-D3(BJ) structures, with a shared spin–orbit shift and, unless the value is vertical, zero-point energy. A member may never have been made. Each ion has the lowest form that any start reached. Other isomers weren't searched for, and may lie lower. The check that follows covers only the members that are marked as within it. On 16 measured thresholds of dissociative ionisation (of halomethanes, three hydrides and three carbonyls), ωB97M-V is off by a mean of 0.25 eV (2.1%), which passes the limit of 3% that was set beforehand, as do its trends."], "members": [{"member": "e⁻ + CHClBr → CHCl⁺ + Br + 2 e⁻ (X = H)", "ωB97M-V": 12.0, "PBE0-D3(BJ)": 12.25, "r²SCAN-D4": 12.23, "B2GP-PLYP-D3(BJ)": 12.01, "CCSD(T)": 12.04}, {"member": "e⁻ + CFClBr → CFCl⁺ + Br + 2 e⁻ (X = F)", "ωB97M-V": 11.86, "PBE0-D3(BJ)": 12.04, "r²SCAN-D4": 12.01, "B2GP-PLYP-D3(BJ)": 11.89, "CCSD(T)": 11.93}, {"member": "e⁻ + CClBrI → CClI⁺ + Br + 2 e⁻ (X = I)", "ωB97M-V": 10.9, "PBE0-D3(BJ)": 10.99, "r²SCAN-D4": 10.89, "B2GP-PLYP-D3(BJ)": 10.85, "CCSD(T)": 10.87}], "agreement": {"margin": 0.05, "all methods": {"on_each_member's_sign": {"agree": 3, "disagree": 0}, "on_each_pair's_order": {"agree": 3, "disagree": 0}}, "PBE0-D3(BJ) against ωB97M-V": {"on_each_member's_sign": {"agree": 3, "disagree": 0}, "on_each_pair's_order": {"agree": 3, "disagree": 0}, "mean_difference": 0.173, "mean_absolute_difference_as_percent_of_the_mean_size": 1.5, "mean_absolute_difference_in_changes_between_members_as_percent_of_their_mean_size": 14.5}, "r²SCAN-D4 against ωB97M-V": {"on_each_member's_sign": {"agree": 3, "disagree": 0}, "on_each_pair's_order": {"agree": 3, "disagree": 0}, "mean_difference": 0.123, "mean_absolute_difference_as_percent_of_the_mean_size": 1.1, "mean_absolute_difference_in_changes_between_members_as_percent_of_their_mean_size": 21.8}, "B2GP-PLYP-D3(BJ) against ωB97M-V": {"on_each_member's_sign": {"agree": 3, "disagree": 0}, "on_each_pair's_order": {"agree": 3, "disagree": 0}, "mean_difference": -0.00333, "mean_absolute_difference_as_percent_of_the_mean_size": 0.3, "mean_absolute_difference_in_changes_between_members_as_percent_of_their_mean_size": 7.3}, "CCSD(T) against ωB97M-V": {"on_each_member's_sign": {"agree": 3, "disagree": 0}, "on_each_pair's_order": {"agree": 3, "disagree": 0}, "mean_difference": 0.0267, "mean_absolute_difference_as_percent_of_the_mean_size": 0.4, "mean_absolute_difference_in_changes_between_members_as_percent_of_their_mean_size": 9.1}}}, {"quantity": "the threshold at 0 K of dissociative attachment, with the electron on what remains, in eV", "methods_and_checks": ["A threshold is the least energy that an electron has to bring for the parts at rest, with no barrier or resonance calculated, and a negative one means that the step gives out energy. Single points in PySCF, in a triple-zeta basis with diffuse functions (quadruple zeta for CCSD(T)), on ωB97X-D3(BJ) structures, with a shared spin–orbit shift and, unless the value is vertical, zero-point energy. A member may never have been made. Each ion has the lowest form that any start reached. Other isomers weren't searched for, and may lie lower. Thresholds of attachment aren't checked against measurements."], "members": [{"member": "e⁻ + CHClBr → CHCl⁻ + Br (X = H)", "ωB97M-V": 1.69, "PBE0-D3(BJ)": 1.92, "r²SCAN-D4": 1.85, "B2GP-PLYP-D3(BJ)": 1.76, "CCSD(T)": 1.68}, {"member": "e⁻ + CFClBr → CFCl⁻ + Br (X = F)", "ωB97M-V": 0.74, "PBE0-D3(BJ)": 0.99, "r²SCAN-D4": 0.93, "B2GP-PLYP-D3(BJ)": 0.81, "CCSD(T)": 0.77}, {"member": "e⁻ + CClBrI → CClI⁻ + Br (X = I)", "ωB97M-V": 0.38, "PBE0-D3(BJ)": 0.53, "r²SCAN-D4": 0.4, "B2GP-PLYP-D3(BJ)": 0.45, "CCSD(T)": 0.34}], "agreement": {"margin": 0.05, "all methods": {"on_each_member's_sign": {"agree": 3, "disagree": 0}, "on_each_pair's_order": {"agree": 3, "disagree": 0}}, "PBE0-D3(BJ) against ωB97M-V": {"on_each_member's_sign": {"agree": 3, "disagree": 0}, "on_each_pair's_order": {"agree": 3, "disagree": 0}, "mean_difference": 0.21, "mean_absolute_difference_as_percent_of_the_mean_size": 22.4, "mean_absolute_difference_in_changes_between_members_as_percent_of_their_mean_size": 7.6}, "r²SCAN-D4 against ωB97M-V": {"on_each_member's_sign": {"agree": 3, "disagree": 0}, "on_each_pair's_order": {"agree": 3, "disagree": 0}, "mean_difference": 0.123, "mean_absolute_difference_as_percent_of_the_mean_size": 13.2, "mean_absolute_difference_in_changes_between_members_as_percent_of_their_mean_size": 13.0}, "B2GP-PLYP-D3(BJ) against ωB97M-V": {"on_each_member's_sign": {"agree": 3, "disagree": 0}, "on_each_pair's_order": {"agree": 3, "disagree": 0}, "mean_difference": 0.07, "mean_absolute_difference_as_percent_of_the_mean_size": 7.5, "mean_absolute_difference_in_changes_between_members_as_percent_of_their_mean_size": 0.0}, "CCSD(T) against ωB97M-V": {"on_each_member's_sign": {"agree": 3, "disagree": 0}, "on_each_pair's_order": {"agree": 3, "disagree": 0}, "mean_difference": -0.00667, "mean_absolute_difference_as_percent_of_the_mean_size": 2.8, "mean_absolute_difference_in_changes_between_members_as_percent_of_their_mean_size": 5.3}}}]}